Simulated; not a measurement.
{"what": "The passage of one Sn atom through monolayer h-BN with a four-atom hole (one N and its three neighbours) whose 6 rim atoms each carry one H.", "series": ["Metals through monolayer h-BN with a four-atom hole (one N and its three neighbours) whose 6 rim atoms each carry one H (the metal changes)", "Sn through openings in monolayer h-BN (the opening changes)"], "method": "Plane-wave PAW DFT in our DFT code, with a smooth cutoff about 510 eV, Gaussian smearing of 0.01 eV, a dipole correction and a search for lower electronic states at each minimum and top. Structures, and every value that names no other method, are from r²SCAN+rVV10 on Γ alone, at its own lattice constant. The values of HSE06+rVV10, rev-vdW-DF2, RPBE are single points at those structures, and not their own minima or saddles. HSE06's rVV10 has our DFT code's own fitted damping. RPBE has no dispersion. The periodic cell is neutral, with one guest, and the sheet free-standing, with no substrate, metal film or field. Energies are static, with no zero-point or thermal terms, and with collinear spin and no spin–orbit coupling.", "search": "The learned potential PET-MAD-S 1.6 proposed the structures: it dropped the atom on up to ten spots of each face (or of one, where they're alike) and put it at 16 random places in the sheet, all within 3.1 Å of the defect's middle, and relaxed 3 ways through, of which 2 had their minima relaxed in DFT. The minima and tops given here were then relaxed in r²SCAN+rVV10, with every atom free and the cell fixed, the tops by a climbing elastic band. The atom was also dropped into the widest channel in r²SCAN+rVV10 itself. The path is the lowest over all those hops, which may be joined through copies by symmetry. Hops that looked far lower than the highest weren't climbed. No path was tried on which the atom stays behind in place of one of the sheet's, so a lower route may exist.", "lab_check": "The barriers are unchecked, as we found no measured one for a metal's passage through a known opening. Against related measurements, mostly on supported sheets or bulk crystals, r²SCAN+rVV10 missed two of our marks. Taking a top under the free atom's energy plus 0.3 eV as passable, it gave 4 of 5 reported outcomes (3 of them inferred with DFT's help), but not the only one that was blocked, Au at bilayer silica. For K on graphene it gave a binding 46% (0.46 eV) stronger, and a height just over 7% lower, than those on graphite, against marks of 25% and 7%. It met our marks on 6 bond lengths in graphene's holes (1.2% off on average; 4 are EXAFS fits of N-doped carbon powders) and on adatoms' sites and magnetism (5 of 6 right, but not Co's site).", "known_errors": "The search can miss a lower path or minimum. A second one, with other random starts and twice the effort, moved 5 of 58 random cases' barriers by over 0.1 eV: one down by 0.4 eV (53%), and four up by 8 to 14%. Another learned potential led DFT to a barrier over 0.1 eV lower in 2 of 27 (by 4 to 5%), and to such a deeper minimum in 1 of 28 (by 7% of its binding). Cells about twice as large moved 10 barriers by 0.05 eV on average (1.5% of their mean, but 45% of the smallest), and their binding energies by up to 7%, though the cases that depend most on the k-mesh weren't among them. In 4 cases VASP, on the same structures, differed by up to 0.02 eV in the barrier (at most 8%) and up to 0.13 eV in the binding energy (29% of that one).", "definitions": "A minimum counts if the guest has pulled none of the sheet's atoms from its place and lies within 3.9 Å of the defect's axis, or else only where no other was found. A landing is the lowest such one that an atom dropped from that side relaxed into, which can lie within the sheet, or at which the proposed paths stopped at over 0.5 Å from the middle on that side, if the way from there has the same top. A barrier is the path's top over that landing, so it leaves out the energy to get away again afterwards. The binding energy is the free atom's and the empty sheet's, less that of the deepest minimum that counts, which needn't lie on the path. A height is over the sheet's middle plane, as that lies about the atom. The solid metal is β-Sn.", "empty_sheet": {"cell": "B33N35H6", "unstrained_lattice_constant_A": 2.499, "faces_are_alike": true, "widest_straight_channel_radius_to_the_nuclei_A": 1.78, "buckling_A": 1.79, "cell_moment_muB": {"r²SCAN+rVV10": 0.0, "HSE06+rVV10": 0.0, "rev-vdW-DF2": 0.0, "RPBE": 0.0}, "highest_filled_and_lowest_empty_level_from_the_upper_vacuum_eV": {"r²SCAN+rVV10": [-5.99, -0.99], "HSE06+rVV10": [-6.55, -1.15]}, "about": "This is the lowest form that was found from starts near the plain cut. One whose atoms have hopped to other sites could be lower.", "largest_move_as_the_opening_relaxed_A": 1.51}, "free_atom_moment_muB": {"r²SCAN+rVV10": 2.0, "HSE06+rVV10": 2.0, "rev-vdW-DF2": 2.0, "RPBE": 2.0}, "outcome": "In r²SCAN+rVV10 the cell's moment is 2 μB at the upper landing and 0 at the top, so the barrier assumes that the spin changes freely on the way.", "energies": {"barrier_from_above_eV": {"r²SCAN+rVV10": 1.86, "HSE06+rVV10": 1.81, "rev-vdW-DF2": 1.69, "RPBE": 2.03}, "binding_energy_eV": {"r²SCAN+rVV10": 0.71, "HSE06+rVV10": 0.66, "rev-vdW-DF2": 0.66, "RPBE": 0.22}, "top_over_the_free_atom_eV": {"r²SCAN+rVV10": 1.15, "HSE06+rVV10": 1.15, "rev-vdW-DF2": 1.03, "RPBE": 1.81}, "deepest_minimum_over_the_solid_metal_eV": {"r²SCAN+rVV10": 2.68}, "top_over_the_solid_metal_eV": {"r²SCAN+rVV10": 4.54}, "deepest_minimum_over_an_adatom_on_the_perfect_sheet_eV": {"r²SCAN+rVV10": -0.15, "HSE06+rVV10": -0.13, "rev-vdW-DF2": -0.14, "RPBE": -0.17}, "top_over_an_adatom_on_the_perfect_sheet_eV": {"r²SCAN+rVV10": 1.71, "HSE06+rVV10": 1.68, "rev-vdW-DF2": 1.54, "RPBE": 1.85}}, "agreement": {"barrier_from_above": "The 4 functionals span 0.34 eV (18% of r²SCAN+rVV10's value), and agree on the sign.", "binding_energy": "The 4 functionals span 0.49 eV (69% of r²SCAN+rVV10's value), and agree on the sign.", "top_over_the_free_atom": "The 4 functionals span 0.78 eV (68% of r²SCAN+rVV10's value), and agree on the sign."}, "rates": {"about": "log₁₀ of the passages a second of an atom at the upper landing, by Arrhenius's law with an assumed, and not calculated, attempt frequency of 10¹³ per second. It leaves out getting away on the far side, and the atom's leaving by easier ways.", "at_100_C": {"r²SCAN+rVV10": -12.1, "HSE06+rVV10": -11.4, "rev-vdW-DF2": -9.8, "RPBE": -14.4, "spread_in_decades": 4.6}, "at_400_C": {"r²SCAN+rVV10": -0.9, "HSE06+rVV10": -0.6, "rev-vdW-DF2": 0.3, "RPBE": -2.2, "spread_in_decades": 2.5}}, "landing_from_above": {"height_A": 2.71, "nearest_neighbours_A": {"N": [2.56]}, "guest_hirshfeld_moment_muB": 1.68, "guest_bader_charge_e": 0.0, "largest_move_of_a_sheet_atom_A": 1.62, "cell_moment_muB": {"r²SCAN+rVV10": 2.0, "HSE06+rVV10": 2.0, "rev-vdW-DF2": 2.0, "RPBE": 2.0}, "highest_filled_and_lowest_empty_level_from_the_upper_vacuum_eV": {"r²SCAN+rVV10": [-4.15, -2.35], "HSE06+rVV10": [-4.38, -2.3]}}, "top_of_the_path": {"height_A": 0.48, "nearest_neighbours_A": {"H": [2.28], "N": [2.44, 2.45]}, "guest_hirshfeld_moment_muB": 0.0, "guest_bader_charge_e": 0.05, "largest_move_of_a_sheet_atom_A": 1.07, "cell_moment_muB": {"r²SCAN+rVV10": 0.0, "HSE06+rVV10": 0.0, "rev-vdW-DF2": 0.0, "RPBE": 0.0}, "highest_filled_and_lowest_empty_level_from_the_upper_vacuum_eV": {"r²SCAN+rVV10": [-3.09, -1.44], "HSE06+rVV10": [-3.38, -1.33]}, "energy_of_bending_the_sheet_alone_eV": 0.99}, "path": {"about": "From above to below, in r²SCAN+rVV10. Energies count from the landing from above, and the images' include the smearing's entropy.", "steps": [{"minimum_eV": 0.0, "height_A": 2.71, "nearest_neighbours_A": {"N": [2.56]}}, {"hop": "climbed", "top_eV": 0.29, "images_height_A": [2.71, 2.61, 2.45, 2.4, 2.51, 2.55, 2.59, 2.73, 2.66], "images_eV": [0.0, 0.02, 0.14, 0.29, 0.24, 0.21, 0.18, 0.2, 0.11], "images_cell_moment_muB": [2.0, 2.0, 2.0, 2.0, 2.0, 2.0, 2.0, 2.0, 2.0]}, {"minimum_eV": 0.11, "height_A": 2.66, "nearest_neighbours_A": {"H": [2.59], "N": [2.64], "B": [2.95]}}, {"hop": "climbed", "top_eV": 1.86, "images_height_A": [2.66, 2.55, 2.22, 1.5, 0.48, -0.25, -1.69, -2.47, -2.66], "images_eV": [0.11, 0.2, 0.68, 1.39, 1.86, 1.85, 1.3, 0.27, 0.11], "images_cell_moment_muB": [2.0, 2.0, 2.0, 0.0, 0.0, 0.0, 0.0, 2.0, 2.0]}, {"minimum_eV": 0.11, "height_A": -2.66, "nearest_neighbours_A": {"H": [2.59], "N": [2.64], "B": [2.95]}}, {"hop": "climbed", "top_eV": 0.29, "images_height_A": [-2.66, -2.73, -2.61, -2.58, -2.52, -2.4, -2.54, -2.71], "images_eV": [0.11, 0.2, 0.18, 0.2, 0.24, 0.29, 0.07, 0.0], "images_cell_moment_muB": [2.0, 2.0, 2.0, 2.0, 2.0, 2.0, 2.0, 2.0]}, {"minimum_eV": 0.0, "height_A": -2.71, "nearest_neighbours_A": {"N": [2.56]}}], "crosses_this_far_from_the_axis_A": 0.6}, "structures": {"about": "Cartesian positions in Å, from r²SCAN+rVV10, of the guest and of 24 of the sheet's atoms about its way.", "cell": [[14.996, 0.0, 0.0], [-7.498, 12.987, 0.0], [0.0, 0.0, 14.0]], "empty": ["B -2.49 2.89 -0.25", "N -1.26 2.27 -0.64", "B 1.25 -3.62 0.19", "N 1.32 -2.20 0.01", "N 2.57 -0.04 -0.01", "B 0.00 2.96 -0.64", "N 1.26 2.33 -0.90", "N 0.00 4.36 -0.31", "B 2.54 -1.47 0.00", "B 3.76 0.72 -0.18", "B 2.51 2.92 -0.52", "N -3.78 -2.18 0.30", "B -3.75 0.71 0.24", "N -2.59 -0.04 0.63", "N -3.72 2.15 -0.01", "B -1.27 -3.64 0.52", "B -2.57 -1.48 0.64", "N -1.39 -2.25 0.89", "H -0.58 -1.79 1.28", "H -1.76 0.47 0.88", "H -1.28 1.29 -0.89", "H 1.27 1.40 -1.28", "H 1.71 0.46 0.17", "H 0.46 -1.71 -0.17"], "landing_from_above": ["Sn 1.26 1.70 2.54", "B -2.51 2.90 0.11", "N -1.26 2.25 -0.13", "B 1.26 -3.60 -0.24", "N 1.34 -2.23 -0.65", "N 2.65 -0.08 -0.95", "B -0.02 2.93 -0.03", "N 1.25 2.23 0.04", "N 0.00 4.36 0.02", "B 2.56 -1.49 -0.65", "B 3.79 0.71 -0.55", "B 2.52 2.90 -0.17", "N -3.78 -2.17 0.32", "B -3.78 0.72 0.49", "N -2.63 -0.06 0.86", "N -3.75 2.16 0.30", "B -1.26 -3.60 0.26", "B -2.56 -1.48 0.64", "N -1.33 -2.22 0.65", "H -0.48 -1.74 0.91", "H -1.83 0.40 1.27", "H -1.26 1.25 -0.25", "H 1.24 1.22 -0.08", "H 1.89 0.35 -1.44", "H 0.48 -1.76 -0.88"], "top_of_the_path": ["Sn -0.41 0.47 0.41", "B -2.50 2.91 -0.28", "N -1.30 2.33 -0.90", "B 1.27 -3.61 0.36", "N 1.35 -2.19 0.24", "N 2.63 -0.03 0.04", "B 0.01 3.01 -0.84", "N 1.26 2.35 -1.09", "N 0.01 4.37 -0.41", "B 2.57 -1.46 0.10", "B 3.80 0.72 -0.27", "B 2.52 2.92 -0.64", "N -3.78 -2.20 0.33", "B -3.79 0.71 0.34", "N -2.73 -0.06 1.01", "N -3.70 2.13 0.03", "B -1.29 -3.66 0.68", "B -2.64 -1.53 0.88", "N -1.48 -2.31 1.21", "H -0.68 -1.88 1.66", "H -2.29 0.41 1.80", "H -1.43 1.56 -1.54", "H 1.25 1.40 -1.43", "H 1.86 0.51 0.40", "H 0.50 -1.69 -0.05"]}, "run_times": ["relaxation with r²SCAN+rVV10 in our DFT code (2 atoms): 4 s on 8 vCPUs (AMD EPYC).", "starting structures, relaxed by the learned potential PET-MAD-S 1.6 (74 atoms): 88 s on 4 vCPUs (AMD EPYC).", "r²SCAN+rVV10 relaxations in our DFT code, with searches for lower electronic states, 19 runs (74 to 75 atoms): 35 to 467 s each on 16 vCPUs (AMD EPYC, Intel Xeon).", "a search for resting places and paths, by the learned potential PET-MAD-S 1.6 (75 atoms): 935 s on 8 vCPUs (AMD EPYC).", "r²SCAN+rVV10 climbing elastic band in our DFT code, with a search for lower electronic states at its top, 4 runs (75 atoms): 469 to 960 s each on 16 vCPUs (AMD EPYC, Intel Xeon).", "single points in our DFT code, with searches for lower electronic states, by r²SCAN+rVV10, rev-vdW-DF2, RPBE, 4 runs (1 to 75 atoms): 43 to 323 s each on 16 vCPUs (AMD EPYC, Intel Xeon).", "HSE06+rVV10 single point in our DFT code, started from r²SCAN+rVV10's, with searches for lower electronic states, 2 runs (75 atoms): 24 to 39 s each on one H100.", "single points in our DFT code, with searches for lower electronic states, by r²SCAN+rVV10 (74 atoms): 23 s on 16 vCPUs (AMD EPYC).", "HSE06+rVV10 single point in our DFT code, started from r²SCAN+rVV10's, with searches for lower electronic states, 2 runs (1 to 74 atoms): 24 to 29 s each on one H200.", "r²SCAN+rVV10 relaxation of the solid metal in our DFT code (2 atoms): 38 s on 8 vCPUs (AMD EPYC)."]}